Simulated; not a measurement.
{"formula": "C18H24N4O8S2", "space_group": "P-1", "property": "refractive index and optical absorption", "method": {"name": "r²SCAN+rVV10 by independent particles, moved to HSE06's gap, without excitons, local fields, phonons or spin–orbit coupling", "program": "dft", "known_error": "In our tests on three crystals of molecules or rare-gas atoms the refractive index was 6 to 9% too high, partly because their relaxed cells are denser than the measured ones."}, "notes": ["Local fields, which are strong in a molecule or a molecular ion, would lower the index most along its bonds, and can halve the birefringence, though they hardly changed a carbonate's.", "The onsets rest on HSE06's gap, which is too narrow in such crystals, and leave out excitons, which lower a real edge and so take back much of that error, or reverse it. In our two tests, that gap lay 0.3 and 0.4 eV above the measured edge of absorption.", "Coordinates of k are in the reciprocal axes of the conventional cell.", "The remaining notes are on the crystal's structure and ground state.", "In a crystal of molecules, the gap in r²SCAN+rVV10 was typically 35 to 45% narrower than by G₀W₀ in our tests."], "values": {"refractive_index_at_long_wavelengths": 1.73, "electronic_permittivity": 2.98, "refractive_index_at_589_nm": 1.77, "refractive_index_at_589_nm_by_polarisation": {"at 41° from c": 1.54, "at 39° from b": 1.84, "at 34° from a": 1.91}, "birefringence_at_long_wavelengths": 0.327, "birefringence_at_589_nm": 0.376, "abbe_number": 21, "onset_of_direct_absorption_at_1_per_μm_eV": 4.09, "onset_above_band_gap_eV": 0.03, "onset_of_direct_absorption_at_10_per_μm_eV": 4.09, "direct_absorption_at_589_nm_per_μm": 0, "efficiency_of_an_ideal_solar_cell_0.5_μm_thick_by_direct_absorption_percent": 0.0}, "structure": {"cell": {"a": 7.294, "b": 7.917, "c": 9.672, "alpha": 75.25, "beta": 75.66, "gamma": 82.45}, "sites": [["C", "2i", 0.0517, 0.4413, 0.4559], ["C", "2i", 0.0453, 0.7394, 0.1135], ["C", "2i", 0.0372, 0.7049, 0.5498], ["C", "2i", 0.1046, 0.3817, 0.8547], ["C", "2i", 0.1961, 0.9656, 0.1131], ["C", "2i", 0.2402, 0.4792, 0.3767], ["C", "2i", 0.22, 0.7342, 0.474], ["C", "2i", 0.3133, 0.8719, 0.022], ["C", "2i", 0.3225, 0.621, 0.3865], ["H", "2i", 0.0404, 0.2061, 0.3841], ["H", "2i", 0.0918, 0.0848, 0.7597], ["H", "2i", 0.042, 0.5156, 0.8462], ["H", "2i", 0.1846, 0.3496, 0.9408], ["H", "2i", 0.2032, 0.3727, 0.7517], ["H", "2i", 0.2152, 0.0833, 0.1434], ["H", "2i", 0.2752, 0.6397, 0.9664], ["H", "2i", 0.3246, 0.1201, 0.5482], ["H", "2i", 0.2863, 0.846, 0.4799], ["H", "2i", 0.4015, 0.9792, 0.6668], ["H", "2i", 0.4552, 0.8887, -0.0432], ["H", "2i", 0.4658, 0.6462, 0.3253], ["O", "2i", 0.2669, 0.344, 0.1515], ["O", "2i", 0.3043, 0.0757, 0.6543], ["O", "2i", 0.394, 0.1681, 0.355], ["O", "2i", 0.443, 0.5786, 0.8043], ["N", "2i", 0.0313, 0.881, 0.1676], ["N", "2i", 0.2169, 0.7332, 0.024], ["S", "2i", 0.3754, 0.345, 0.2594]], "relaxed_in": "r²SCAN+rVV10", "starting_structure": "a measured one from the Crystallography Open Database"}, "ground_state": {"method": "r²SCAN+rVV10", "program": "dft", "energy_above_hull_meV_per_atom": 163, "magnetic_order": "none"}, "notes_on_the_results": {"notes": ["Every transition is moved up by 0.71 eV, which makes the least direct gap 4.09 eV, as in HSE06. The band gap in HSE06 is 4.06 eV, and without phonons nothing is absorbed between the two.", "The transition across r²SCAN+rVV10's least direct gap, at a point near k = (0.1, −0.07, 0.35), is weak: its Kane energy 2|p|²/m is 0.79 eV, as a mean over polarisations. The first transition at that point whose mean Kane energy is 1 eV or more lies 0.94 eV higher. But absorption is strong just above that gap, so the transition across the least direct gap doesn't describe the edge.", "Some polarisation reaches 1 per μm at 4.09 eV, and at 5.01 eV all of them do, a spread of 0.92 eV. The first polarisation lies at 46° from c and the last at 21° from c, 26° apart. In between, the strongest absorption falls back to 0.00 per μm, at 4.32 eV.", "Up to 11 eV, the mean ε₂, smoothed by 0.1 eV, has 5 peaks, of which the lowest in energy and the most prominent are 3.6 at 5.1 eV, 1.9 at 6.0 eV, 2.9 at 6.7 eV and 1.4 at 8.3 eV."]}, "run_times": {"this_property": ["HSE06 single point with band energies (56 atoms, 12 k-points, bands at 8 k-points): 30 s on 16 vCPUs (AMD EPYC).", "r²SCAN+rVV10 single point with independent-particle optics (56 atoms, 40 k-points, 218 bands, k·p interpolation between the k-points): 37 s on 16 vCPUs (AMD EPYC).", "r²SCAN+rVV10 single point with independent-particle optics (56 atoms, 40 k-points, 1 k-point for the optics, 77 empty bands): 28 s on 16 vCPUs (AMD EPYC).", "Together these used 25 vCPU-minutes."]}}